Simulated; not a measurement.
{"formula": "CaGaGe", "space_group": "Pnma", "property": "electric field gradients and quadrupole couplings", "method": {"name": "r²SCAN", "program": "dft", "known_error": "In our tests on 74 crystals, 83 quadrupole couplings of various elements lay typically 10% from the measured ones, and within 25% four times in five, though small ones can be far off."}, "notes": ["The gradients are for atoms at rest. Vzz is the tensor's principal value of largest size. A coupling is the size of eQVzz/h, for the isotope's tabulated quadrupole moment Q (Stone, IAEA, INDC(NDS)-0833, 2021)."], "caution": "Some of these results are doubtful; see the notes after them.", "values": {"sites": {"Ca": {"Vzz_1e21_V_per_m2": -0.48, "asymmetry": 0.96, "isotope": "43Ca", "quadrupole_coupling_size_MHz": 0.472, "highest_NQR_line_MHz": 0.091}, "Ga": {"Vzz_1e21_V_per_m2": 3.81, "asymmetry": 0.8, "Vzz_axis": "at 71° to its shortest bond (to Ge)", "isotope": "69Ga", "quadrupole_coupling_size_MHz": 15.8, "highest_NQR_line_MHz": 8.68}, "Ge": {"Vzz_1e21_V_per_m2": 8.16, "asymmetry": 0.34, "isotope": "73Ge", "quadrupole_coupling_size_MHz": 38.7, "highest_NQR_line_MHz": 6.38}}}, "structure": {"cell": {"a": 7.079, "b": 4.15, "c": 8.838}, "sites": [["Ca", "4c", 0.0154, 0.25, 0.1873], ["Ga", "4c", 0.1536, 0.25, 0.5763], ["Ge", "4c", 0.2778, 0.25, 0.9093]], "relaxed_in": "r²SCAN", "starting_structure": "a calculated one from the Open Quantum Materials Database"}, "ground_state": {"method": "r²SCAN", "program": "dft", "energy_above_hull_meV_per_atom": 81, "magnetic_order": "none"}, "notes_on_the_results": {"notes": ["By Löwdin's projections, Ga's p orbital along the axis of Vzz holds 0.66 electrons, and the two across it 0.70 each on average. These counts move charge from anions to cations, so they compare only between sites with like neighbours, and to about 0.03 electron. In our tests an imbalance of under 0.2 electron followed the gradient poorly.", "At Ca and Ge, a coarser mesh of k-points may change the gradient by up to a quarter, or by 0.04 × 10²¹ V/m² where it is small.", "Where the asymmetry is near 1, Vzz's sign and axis say little.", "The remaining notes are on the crystal's structure and ground state.", "The crystal lies 81 meV per atom above another structure of this formula, a measured one (COD 1539877) in space group P6_3/mmc."]}, "run_times": {"this_property": ["r²SCAN single point with electric field gradients (12 atoms, 756 k-points): 8 s on 16 vCPUs (AMD EPYC).", "r²SCAN single point with electric field gradients (12 atoms, 320 k-points): 40 s on 4 vCPUs (Intel Xeon).", "r²SCAN single point (12 atoms, 320 k-points): 42 s on 4 vCPUs (Intel Xeon).", "Together these used 7.6 vCPU-minutes."]}}